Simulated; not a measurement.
{"formula": "ScUF6", "space_group": "Fm-3m", "property": "refractive index and optical absorption", "method": {"name": "r²SCAN+U by independent particles, moved to HSE06's gap, without excitons, local fields, phonons or spin–orbit coupling", "program": "dft", "known_error": "We have no test on magnets, and in our tests on 54 other crystals with direct gaps over 1.2 eV, it missed the refractive index measured below the gap by 3% on average."}, "notes": ["In a magnet one shift for all transitions is crude, and those within an ion's own shell, which colour many such crystals, are missing. With uranium, spin–orbit coupling could lower the edge by anything from almost nothing to about 1.2 eV, and no value from this spectrum is corrected for that. If p, d or f levels of uranium form a band edge, spin–orbit coupling mixes them, which can brighten a weak or forbidden transition, though not one that parity forbids. r²SCAN+U misplaces the f levels of uranium, so the transitions from or to them are unreliable.", "Spin–orbit coupling, which is left out, splits a partly filled f shell, and may change the gap and this spectrum markedly.", "The onsets share the error of HSE06's gap. We have no test on such magnets, and in our tests on four magnetic dioxides of actinides HSE06 missed the measured gap by 0.3 eV on average.", "The remaining notes are on the crystal's structure and ground state.", "The ground state's moments on uranium are the spins alone, without the orbital moments that spin–orbit coupling brings. The real moments on uranium, and their order, may be quite different, or they may vanish.", "In our tests on UO₂, CeO₂ and CeF₃, the gap in r²SCAN+U was about 1 to 3 eV too narrow (against the measured gaps in Chen and Kaltsoyannis, J. Phys. Chem. C 126, 11426, 2022; Lukens et al., Chemical Science, 2023; and Itoh et al., Journal of Luminescence, 2009).", "With spin–orbit coupling a gap in r²SCAN+U is usually too narrow, so it needn't be nearer the real one than the gap without.", "r²SCAN+U can choose the wrong magnetic order, or give one to a crystal that really has none."], "caution": "Some of these results are doubtful; see the notes after them.", "values": {"refractive_index_at_long_wavelengths": 1.49, "electronic_permittivity": 2.22, "refractive_index_at_589_nm": 1.58, "abbe_number": null, "onset_of_direct_absorption_at_1_per_μm_eV": 2.53, "onset_above_band_gap_eV": 0.02, "onset_of_direct_absorption_at_10_per_μm_eV": 2.57, "direct_absorption_at_589_nm_per_μm": 0, "efficiency_of_an_ideal_solar_cell_0.5_μm_thick_by_direct_absorption_percent": 7.9}, "structure": {"cell": {"a": 8.7}, "sites": [["Sc", "4a", 0, 0, 0], ["U", "4b", 0.5, 0.5, 0.5], ["F", "24e", 0.2321, 0, 0]], "relaxed_in": "r²SCAN+U (U = 1 eV on uranium)", "starting_structure": "a calculated one from the Alexandria database"}, "ground_state": {"method": "r²SCAN+U", "program": "dft", "energy_above_hull_meV_per_atom": 91, "magnetic_order": "ferromagnetic", "kind_of_order_is_decided_in_this_method": false}, "notes_on_the_results": {"notes": ["Every transition is moved up by 0.68 eV, which makes the least direct gap 2.53 eV, as in HSE06. That is also its band gap, to within 0.02 eV.", "The transition across r²SCAN+U's least direct gap, at Γ, is weak: its Kane energy 2|p|²/m is 0.18 eV, as a mean over polarisations. Several states lie at each end, and the Kane energy is summed over those at one end. No transition at that point up to 3.0 eV higher has a mean Kane energy of 1 eV. But absorption is strong just above that gap, so the transition across the least direct gap doesn't describe the edge.", "Up to 10 eV, the mean ε₂, smoothed by 0.1 eV, has peaks of 1.5 at 2.8 eV, 1.1 at 4.6 eV and 3.8 at 9.1 eV.", "The index rises by 0.4668 from 656 to 486 nm, for an Abbe number of 1.2, which doesn't count, since the crystal absorbs at or near those wavelengths.", "Sunlight (AM1.5G) offers 6.0 mA/cm² above the band gap of 2.51 eV, of which a film 500 nm thick on a mirror, with no reflection at its front, absorbs 3.9. With only the radiative loss of a perfect absorber with that gap, a film's efficiency would be 7.9%.", "The remaining notes are on the crystal's structure and ground state.", "The magnetic order is undecided, since the lowest states are too close to rank with confidence."]}, "run_times": {"this_property": ["HSE06 single point, 2 runs (8 atoms, 4×4×4 k-mesh, spin-polarised): 15 to 42 s each on 16 vCPUs.", "PBEsol+U single point, 3 runs (8 atoms, 16 k-points, spin-polarised): 3 to 5 s each on 4 vCPUs (Intel Xeon), summing to 11 s.", "PBEsol+U search for the lowest filling of the orbitals (8 atoms, 16 k-points, spin-polarised, light settings): 7 s on 4 vCPUs (Intel Xeon).", "r²SCAN+U single point with independent-particle optics, 2 runs (8 atoms, 6×6×6 k-mesh, spin-polarised): 18 s (1 k-point for the optics, 31 empty bands) and 1.8 min (49 empty bands, k·p interpolation between the k-points) on 4 vCPUs (Intel Xeon).", "Together these used 25 vCPU-minutes."]}}